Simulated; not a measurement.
{"formula": "CuTe", "space_group": "Pmmn", "property": "sound speeds, the Debye temperature, and rough estimates of the thermal conductivity", "method": {"name": "Christoffel's equation for sound, starting from the crystal as relaxed in r²SCAN", "program": "VASP 6.6.1", "run_in": "r²SCAN", "by_quantity": ["Debye temperature, longitudinal speed of sound, transverse speed of sound: r²SCAN, from the elastic constants"], "in_general": "The elastic constants, from strained cells in the ground state's own method, give the speeds and the Debye temperature. Cahill's model gives the conductivity of a glass, and Slack's formula a rough one for the crystal, with no scattering calculated and the anharmonicity guessed from Poisson's ratio. In our test on 51 measured crystals, with r²SCAN's elastic constants, Slack's was typically off by a factor of 2.6, either way. The ground state's own program gives the stresses. Our own scripts fit the elastic constants to them, and apply the published formulas.", "caveats": ["r²SCAN has no long-range dispersion forces, so any speed that rests on contacts between neutral layers, chains or molecules is unsure."]}, "notes": ["r²SCAN has no long-range dispersion forces, so any speed that rests on contacts between neutral layers, chains or molecules is unsure."], "values": {"longitudinal_sound_speed_of_a_polycrystal_in_km/s": 2.29, "shear_sound_speed_of_a_polycrystal_in_km/s": 1.32, "Debye_mean_of_the_sound_speeds_in_km/s": 1.36, "highest_sound_speed_in_any_direction_in_km/s": 3.57, "lowest_sound_speed_in_any_direction_in_km/s": 0.91, "acoustic_impedance_of_a_polycrystal_in_MRayl": 15.1, "Debye_temperature_from_the_elastic_constants_in_K": 140, "least_lattice_thermal_conductivity_at_300_K_by_Cahill's_model_in_W/(m_K)": 0.32, "lattice_thermal_conductivity_at_300_K_by_Slack's_formula_in_W/(m_K)": null}, "structure": {"origin_choice": 2, "cell": {"a": 3.274, "b": 3.984, "c": 7.372}, "sites": [["Cu", "2a", 0.25, 0.25, 0.0324], ["Te", "2b", 0.25, 0.75, 0.2572]], "relaxed_in": "r²SCAN", "starting_structure": "a measured one from the Crystallography Open Database"}, "notes_on_the_results": {"notes": ["Sound, from the elastic constants by VASP's r²SCAN: in a polycrystal 2.29 km/s lengthwise and 1.32 in shear, from a bulk modulus of 19.3 GPa, a shear modulus of 11.5 GPa and a density of 6.60 g/cm³. Its acoustic impedance is 15.1 MRayl.", "The three waves' speeds in km/s are 2.44, 1.79 and 0.91 along a; 3.57, 1.79 and 1.09 along b; 1.60, 1.09 and 0.91 along c. Over all directions they range from 0.91 to 3.57.", "Debye temperature: 140 K, from a mean speed of 1.36 km/s, which is over the single crystal's directions and weights the slowest waves most.", "Cahill's model gives 0.32 W/(m K) at 300 K for the conductivity that its lattice would have as a glass, which is roughly the least that it could have.", "In r²SCAN it is a metal, whose electrons carry and scatter heat, so Slack's estimate is left out."]}, "run_times": {"this_calculation": ["The learned potential PET-OMat, finite-difference Hessian to precondition DFT's relaxation, 6 runs (4 atoms): 11 to 12 s each on 4 vCPUs (AMD EPYC), summing to 68 s.", "VASP, r²SCAN relaxation in a fixed cell for the elastic constants, 6 runs (4 atoms, 4,180 k-points): from 16 min to 24 min (both of those: 4 steps) on 32 vCPUs, summing to 1.8 h.", "Together these used 59 vCPU-hours."]}}